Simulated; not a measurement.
{"step": "CH2CHCCH2O* + O* → CHCHCCH2O* + OH*", "face": "Ru(10-11)", "about": "Part of a network of reactions for the thermal atomic layer deposition of Ru on itself. The slab was cut from the crystal at rev-vdW-DF2's lattice (a = 2.711, c = 4.276 Å), and is 6.5 Å thick, with its lowest 50% of atoms held. In rev-vdW-DF2 its surface energy is 10% above that of the lowest face that was tried, (0001). In rev-vdW-DF2's tests of this slab with Cl, CO and an adatom, a finer k-mesh than the energies' moved an energy of adsorption by up to 0.02 eV (1.0%), a wider cell (where the site was the same) by 0.008 eV (0.4%), and more held layers by 0.09 eV (4.8%), where the percentages are of those energies' mean size.", "method": "Plane-wave PAW DFT in our DFT code. rev-vdW-DF2 made the structures and vibrations, from starts that learned potentials proposed, and r²SCAN+rVV10, optB88-vdW and RPBE are single points on those structures. optB88-vdW is close kin to rev-vdW-DF2, so their agreement shows little, and RPBE has no dispersion, so it binds large fragments too weakly. A star marks what is adsorbed. Each fragment is alone in its cell on a clean face, where a film that grows is crowded and rough. Energies are electronic, with no zero-point energy unless they say so. The slab is Ru56, with its lowest 28 atoms held, in a cell of 0.93 nm² by 22.5 Å, with a dipole correction. Its k-mesh is 2×2 shifted for structures and 3×3 for energies, which are extrapolated from a Gaussian smearing of 0.2 eV. Each energy had a search for lower electronic states. rev-vdW-DF2's also tested for a magnet, and the other methods have spin only where it found one. Wavenumbers are with the slab held still, so by the reduced mass the stretch of a bond to one of its atoms is too low, by up to about half where that atom is much the lighter. Reactants and products are each at their lowest found, and apart, from runs that aren't among those timed here. Atoms count as bonded within 1.22 times the sum of their covalent radii plus 0.1 Å, and hollows of different stacking aren't told apart.", "search": "The learned potential PET-MAD began 18 scans and 40 guesses with the bonds half made, and refined the lowest, which it also tried at 24 other places. Another learned potential climbed from 32 copies of the lowest tops. DFT tried 3 of the lowest paths, and a lower one may exist. Moves between sites and conformers are taken to be faster than the step. One calculator jumped between all these structures, which is the likely cause of any warning on its trajectory's energy.", "known_errors": ["Against 15 barriers of small molecules on Ru, Rh, Ir and NiAl, derived from measurements (three are those of functionals that match molecular beams, one of them RPBE), the mean absolute error was 0.41 eV (46% of the mean size) in rev-vdW-DF2, 0.50 (55%) in r²SCAN+rVV10, 0.35 (39%) in optB88-vdW and 0.16 (18%) in RPBE. On average rev-vdW-DF2 put the 7 from the gas 0.56 eV (77%) too low, the 5 splittings on the surface 0.29 eV (31%) too low and the 3 recombinations 0.28 eV (22%) too high. In rev-vdW-DF2, 29 differences between them of over 0.2 eV (0.87 on average) were 58% off, and 86% had the right sign. So rev-vdW-DF2 missed our pass mark (0.2 eV and 25%, with differences under 50% off and 85% right in sign). RPBE met it. Trends between faces are barely tested. No measured case had a halogen, a precursor or a large ligand, or was on Mo or a silicide.", "A random 162 steps were searched again on PET-MAD alone, about three times as hard and from another seed. In rev-vdW-DF2 its top was over 0.1 eV lower (about 14% of a typical barrier) in 24, and that much higher in 11. Only 10 of the lower ones were converged saddles that lead to the products, and those were at most 0.5 eV lower.", "As a test of the program alone, VASP made r²SCAN+rVV10 single points on the same structures for 1099 steps of smaller fragments without spin. Its barriers differed from our DFT code's by a mean 0.004 eV (0.6% of their mean size), and by at most 0.03."], "outcome": "The top is a saddle that was converged on DFT's forces, with a negative curvature along its mode. DFT relaxations from its two sides gave the structures before and after it. Those could stop at 0.05 eV/Å, so either may be a shelf and no true minimum.", "top_above_the_reactants_eV": {"rev-vdW-DF2": 1.24, "r²SCAN+rVV10": 1.31, "optB88-vdW": 1.27, "RPBE": 1.3, "range": "0.07 eV, 5% of their mean size (0.07 eV without RPBE)"}, "reaction_energy_eV": {"rev-vdW-DF2": 0.35, "r²SCAN+rVV10": 0.33, "optB88-vdW": 0.33, "RPBE": 0.39, "range": "0.06 eV, 17% of their mean size (0.02 eV without RPBE)", "signs": "agree"}, "rates": {"about": "By transition-state theory, at kT/h over the highest in free energy of the top and the two sides, with no tunnelling, diffusion or count of equivalent paths. Where two fragments meet, a constant is per site, and is to be multiplied by both coverages. The adsorbate's atoms vibrate harmonically on a rigid slab, with imaginary modes and those under 50 cm⁻¹ raised to that, which understates the entropy of what is loosely bound.", "°C": [200, 300, 400], "forward": {"rev-vdW-DF2_zero_point_change_to_the_top_eV": -0.13, "rev-vdW-DF2_prefactor_over_the_top_at_300_°C_per_s": "1.1e+13", "log10_rate_constant_per_s": {"rev-vdW-DF2": [1.1, 3.3, 4.8], "r²SCAN+rVV10": [0.3, 2.6, 4.2], "optB88-vdW": [0.8, 3.0, 4.6], "RPBE": [0.5, 2.8, 4.3], "range": [0.8, 0.7, 0.6], "range_without_RPBE": [0.8, 0.7, 0.6]}}, "backward": {"rev-vdW-DF2_zero_point_change_to_the_top_eV": -0.13, "rev-vdW-DF2_prefactor_over_the_top_at_300_°C_per_s": "4.3e+12", "log10_rate_constant_per_s": {"rev-vdW-DF2": [4.4, 5.9, 6.9], "r²SCAN+rVV10": [3.4, 5.0, 6.2], "optB88-vdW": [4.0, 5.5, 6.6], "RPBE": [4.3, 5.8, 6.8], "range": [1.0, 0.9, 0.7], "range_without_RPBE": [1.0, 0.9, 0.7]}}}, "in_rev-vdW-DF2": {"apart": {"CH2CHCCH2O*": "C to 2 Ru (×2); H to 1 Ru; C to 1 Ru; O to 2 Ru", "O*": "O to 3 Ru", "CHCHCCH2O*": "C to 2 Ru (×2); C to 1 Ru; O to 2 Ru", "OH*": "O to 3 Ru"}, "along_the_path": {"before": {"eV_against_the_top_on_the_structures_mesh": -0.88, "parting_C1–H2_Å": 1.1, "forming_H2–O11_Å": 2.25, "bonded": "C to 1 Ru (×2); C to 2 Ru; O to 2 Ru; O to 3 Ru"}, "top": {"eV_against_the_top_on_the_structures_mesh": 0.0, "parting_C1–H2_Å": 1.47, "forming_H2–O11_Å": 1.27, "bonded": "C to 2 Ru (×2); H to 1 Ru; C to 1 Ru; O to 2 Ru; O to 3 Ru"}, "after": {"eV_against_the_top_on_the_structures_mesh": -0.78, "parting_C1–H2_Å": 2.76, "forming_H2–O11_Å": 0.98, "bonded": "C to 2 Ru (×2); C to 1 Ru; O to 2 Ru (×2)"}}, "at_the_top": {"bonds_to_the_slab_Å": {"C1–Ru(s)": [2.13, 2.19], "H2–Ru(s)": [1.92], "C4–Ru(s)": [2.43], "C6–Ru(s)": [2.04, 2.15], "O10–Ru(s)": [2.08, 2.08], "O11–Ru(s)": [2.05, 2.09, 2.22]}, "own_bonds_Å": {"C1–C4": 1.45, "C4–C6": 1.43, "C6–C7": 1.51, "C7–O10": 1.44}, "bader_charge_e": -1.7, "bader_charges_e": {"C1": -0.42, "C4": -0.09, "C6": -0.3, "C7": 0.49, "O10": -0.97, "O11": -0.93}, "work_function_eV": {"clean": 5.2, "with_it": 4.62}, "d_band_centre_of_the_bonded_atoms_when_clean_eV": -1.38, "largest_move_of_a_slab_atom_Å": 0.11, "wavenumbers_cm-1": "1541i 155 197 223 261 290 349 361 374 397 461 473 485 494 613 679 853 925 936 984 1027 1057 1169 1177 1201 1296 1343 1384 1405 2871 2909 2951 2968", "structure_Å": "C1 0.00 0.00 1.60; H2 1.47 -0.14 1.68; H3 -0.25 -0.80 2.31; C4 -0.38 1.34 2.01; H5 -1.00 1.43 2.92; C6 0.18 2.54 1.47; C7 0.18 3.80 2.29; H8 -0.66 3.81 3.02; H9 1.13 3.88 2.86; O10 0.07 4.98 1.48; O11 2.70 -0.26 1.41; Ru(s) 1.18 -0.30 -0.21; Ru(s) -1.47 -0.31 0.08; Ru(s) -1.47 2.39 0.10; Ru(s) 1.21 2.44 -0.29; Ru(s) 1.24 5.12 -0.23; Ru(s) -1.46 5.15 0.09; Ru(s) 3.49 1.06 0.05; Ru(s) 3.45 -1.64 0.03"}}, "run_times": ["a search for a fragment's poses with the learned potential PET-MAD (66 atoms): 482 s on 16 vCPUs (AMD EPYC).", "a search for a step's saddles with the learned potential PET-MAD (67 atoms): 907 s on 16 vCPUs (AMD EPYC).", "rev-vdW-DF2 search for a saddle and its ends in our DFT code, with the learned potential PET-MAD choosing the steps (67 atoms): 2,150 s on 16 vCPUs (Intel Xeon).", "rev-vdW-DF2 relaxation of a slab in our DFT code (56 atoms): 27 s on 16 vCPUs (AMD EPYC).", "rev-vdW-DF2 single point on a slab in our DFT code, with a search for lower electronic states, 3 runs (56 to 67 atoms): 19 to 489 s each on 16 vCPUs (AMD EPYC, Intel Xeon).", "r²SCAN+rVV10 single point on a slab in our DFT code, with a search for lower electronic states, 2 runs (56 to 67 atoms): 134 to 185 s each on 16 vCPUs (AMD EPYC, Intel Xeon).", "optB88-vdW single point on a slab in our DFT code, with a search for lower electronic states, 2 runs (56 to 67 atoms): 45 to 49 s each on 16 vCPUs (AMD EPYC, Intel Xeon).", "RPBE single point on a slab in our DFT code, with a search for lower electronic states, 2 runs (56 to 67 atoms): 52 to 65 s each on 16 vCPUs (AMD EPYC, Intel Xeon).", "searches for saddles and their ends with a learned potential, and not DFT (67 atoms): 13 s on one shared H100.", "rev-vdW-DF2 force constants of an adsorbate by finite differences in our DFT code, 2 runs (67 atoms): 1,172 to 1,320 s each on 16 vCPUs (Intel Xeon)."]}